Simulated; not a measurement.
{"formula": "Ba2GaSbN", "space_group": "P2_1/m", "property": "band gap", "method": {"name": "HSE06, without phonons or spin–orbit coupling, but for the values that name the coupling", "program": "dft", "known_error": "In our tests HSE06 closed several narrow gaps, of up to 0.3 eV, and an optical one of 0.75 eV. A zero can also be false where the real crystal has a lower symmetry."}, "notes": ["The calculation keeps the crystal's symmetry, so it could miss a gap that needs orbitals or charges to order, or atoms to pair."], "structure": {"cell": {"a": 7.296, "b": 4.294, "c": 9.782, "beta": 111.76}, "sites": [["Ba", "2e", 0.203, 0.25, 0.3778], ["Ba", "2e", 0.2066, 0.25, 0.9745], ["Ga", "2e", 0.5471, 0.25, 0.7352], ["Sb", "2e", 0.683, 0.25, 0.2929], ["N", "2e", 0.8195, 0.25, 0.8414]], "relaxed_in": "r²SCAN+rVV10", "starting_structure": "a calculated one from the Alexandria database"}, "values": {"band_gap_eV": 0.0, "band_gap_with_spin_orbit_eV": 0.0}, "ground_state": {"method": "r²SCAN+rVV10", "program": "dft", "energy_above_hull_meV_per_atom": 127, "band_gap_eV": 0.0, "band_gap_with_spin_orbit_eV": 0.0, "magnetic_order": "none"}, "notes_on_the_results": {"notes": ["When HSE06 is made self-consistent with spin–orbit coupling, there is still no gap."]}, "run_times": {"this_property": ["HSE06 single point with band energies (10 atoms, 48 k-points, bands at 9 k-points): 20 s on 16 vCPUs (AMD EPYC).", "r²SCAN+SOC single point with band energies (10 atoms, 96 k-points, with a search for the band edges over many further k-points): 18 s on 16 vCPUs (AMD EPYC).", "HSE06+SOC single point with band energies (10 atoms, 48 k-points, bands at 3 k-points): 1.9 min on 32 vCPUs (AMD EPYC).", "r²SCAN single point (10 atoms, 36 k-points): 9 s on 4 vCPUs (Intel Xeon).", "r²SCAN single point (10 atoms, 320 k-points): 12 s on 16 vCPUs (AMD EPYC).", "r²SCAN single point with band energies (10 atoms, 168 k-points, bands at 252 k-points): 13 s on 16 vCPUs (AMD EPYC).", "Together these used 78 vCPU-minutes."]}}